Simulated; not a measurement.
{"formula": "TbErGeBr2", "space_group": "P3m1", "property": "band gap", "method": {"name": "HSE06, without phonons or spin–orbit coupling", "program": "our DFT code", "known_error": "In our tests on six semiconductors with 4f electrons in the core, HSE06's gap was narrower than the measured one, mostly an edge of absorption, by 0.35 eV on average and by up to 0.6."}, "notes": ["Real 4f levels can lie within the gap, and absorb light below it.", "The remaining notes are on the crystal's structure and ground state.", "Tb and Er are calculated as trivalent, with their 4f electrons held in the core, so those moments and levels are left out. Their PAW files are pslibrary's, regenerated with an added f projector that was set by agreement with VASP."], "values": {"band_gap_eV": 0.41, "gap_type": "indirect", "valence_top_at": "Γ", "conduction_bottom_at": "M", "least_direct_gap_eV": 0.89, "least_direct_gap_at": "M"}, "structure": {"cell": {"a": 4.094, "c": 9.764}, "sites": [["Tb", "1a", 0, 0, 0], ["Er", "1b", "1/3", "2/3", 0.3231], ["Ge", "1c", "2/3", "1/3", 0.1639], ["Br", "1a", 0, 0, 0.4992], ["Br", "1b", "1/3", "2/3", 0.8191]], "relaxed_in": "r²SCAN+rVV10", "starting_structure": "a calculated one from the Open Quantum Materials Database"}, "ground_state": {"method": "r²SCAN+rVV10", "program": "our DFT code", "energy_above_hull_meV_per_atom": 1, "band_gap_eV": 0.23, "magnetic_order_without_4f_moments": "none"}, "run_times": {"this_property": ["Our DFT code, HSE06 single point with band energies, 2 runs (5 atoms, 144 k-points): 76 s (bands at 6 k-points) and 92 s (bands at 2 k-points) on 16 vCPUs."]}}